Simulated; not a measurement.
{"formula": "YMg2Ga4", "space_group": "C2/c", "property": "electric field gradients and quadrupole couplings", "method": {"name": "r²SCAN", "program": "dft", "known_error": "In our tests on 74 crystals, 83 quadrupole couplings of various elements lay typically 10% from the measured ones, and within 25% four times in five, though small ones can be far off."}, "notes": ["The gradients are for atoms at rest. Vzz is the tensor's principal value of largest size. A coupling is the size of eQVzz/h, for the isotope's tabulated quadrupole moment Q (Stone, IAEA, INDC(NDS)-0833, 2021). A site's number counts its element's sites in the structure's order."], "caution": "Some of these results are doubtful; see the notes after them.", "values": {"sites": {"Y": {"Vzz_1e21_V_per_m2": -2.18, "asymmetry": 0.58}, "Mg": {"Vzz_1e21_V_per_m2": 1.18, "asymmetry": 0.14, "isotope": "25Mg", "quadrupole_coupling_size_MHz": 5.69, "highest_NQR_line_MHz": 1.7}, "Ga1": {"Vzz_1e21_V_per_m2": -2.62, "asymmetry": 0.06, "Vzz_axis": "at 45° to its shortest bond (to Ga)", "isotope": "69Ga", "quadrupole_coupling_size_MHz": 10.8, "highest_NQR_line_MHz": 5.42}, "Ga2": {"Vzz_1e21_V_per_m2": -7.05, "asymmetry": 0.83, "Vzz_axis": "at 56° to its shortest bond (to Ga)", "isotope": "69Ga", "quadrupole_coupling_size_MHz": 29.1, "highest_NQR_line_MHz": 16.2}}}, "structure": {"cell": {"a": 16.4, "b": 5.83, "c": 5.962, "beta": 101.18}, "sites": [["Y", "4e", 0, 0.2325, 0.25], ["Mg", "8f", 0.1958, 0.5194, 0.0861], ["Ga", "8f", 0.0758, 0.2743, 0.7874], ["Ga", "8f", 0.1569, -0.0089, 0.5869]], "relaxed_in": "r²SCAN", "starting_structure": "a calculated one from the Alexandria database"}, "ground_state": {"method": "r²SCAN", "program": "dft", "energy_above_hull_meV_per_atom": 42, "magnetic_order": "none"}, "notes_on_the_results": {"notes": ["By Löwdin's projections, Ga1's p orbital along the axis of Vzz holds 1.01 electrons, and the two across it 0.82 each on average; Ga2's p orbital along the axis of Vzz holds 1.08 electrons, and the two across it 0.80 each on average. These counts move charge from anions to cations, so they compare only between sites with like neighbours, and to about 0.03 electron. In our tests such counts followed large changes of a gradient, but not always those of about 10%.", "At Y and Mg, a coarser mesh of k-points may change the gradient by up to a quarter, or by 0.04 × 10²¹ V/m² where it is small.", "Where the asymmetry is near 1, Vzz's sign and axis say little.", "The remaining notes are on the crystal's structure and ground state.", "The crystal's relaxation moved far from the starting structure."]}, "run_times": {"this_property": ["r²SCAN single point with electric field gradients, 2 runs (14 atoms): 18 s (378 k-points) and 34 s (768 k-points) on 16 vCPUs (AMD EPYC).", "r²SCAN single point (14 atoms, 378 k-points): 24 s on 16 vCPUs (AMD EPYC).", "Together these used 20 vCPU-minutes."]}}